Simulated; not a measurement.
{"material": "amorphous Ta₅₄Nb₃₆Si₁₀ oxide", "nominal_atomic_percent": {"Nb": 10.43, "O": 71.01, "Si": 2.9, "Ta": 15.65}, "how_its_cells_were_made": "The learned potential PET-MAD-S 1.6 cooled 6 melts of about 100 atoms (starting temperature 3900 to 4400 K) at 87 to 98 K/ps, with its pressure corrected to DFT's, to 45% of their starting temperature, and then to 300 K in a few ps. VASP, in r²SCAN+rVV10 without spin, then relaxed each glass's atoms and volume at 0 K. Springs kept the hot anions from pairing. So fast a quench leaves more disorder than a real glass has, and the composition may really crystallise or unmix.", "cells": 6, "density": {"method": "The volume that VASP's r²SCAN+rVV10 gave after the learned potential's quench.", "known_error": "It was 4% from the measured density (root mean square) in 45 oxide glasses and dense films.", "g_per_cm3": 5.77}, "thermal_conductivity": {"method": "Calculated by the harmonic theory of Allen and Feldman, in r²SCAN+rVV10 without spin, by our plane-wave PAW DFT code. That relaxed each cell's atoms again at its volume, to 0.003 eV/Å, and found its force constants by perturbation theory, at 500 eV and Γ. They were interpolated to 4×4×4 wavevectors, with the long-ranged forces of the Born charges. A mode's diffusivity sums its couplings to the others by the heat flux, and we gave that sum's delta function a Gaussian's standard deviation of 1.1 meV, which is four spacings of the lower half of the modes. The modes have Bose–Einstein statistics, and the structure is frozen at every temperature. Anharmonicity, the long free paths of sound waves, any electrons' heat and a film's interfaces are left out.", "known_error": "It usually reads low, and it failed its check on films. For about 55 bulk oxide glasses at room temperature, it gave a median 0.8 of the measured value, and 0.65 to 1.1 for eight in ten. About a quarter of those were measured as diffusivities, which we multiplied by our own heat capacities. For 19 oxide and nitride films the median was 0.8 too, but that range was 0.5 to 1.6, and it predicted the changes between one laboratory's films no better than assuming none. In–Zn and In–Ga–Zn oxides read 0.45 to 0.75, and no oxide of Hf or Zr could be checked. Other temperatures are nearly unchecked, and the cold values can be much lower still, as Si₃N₄'s was at 100 K.", "numerical_tests": "In tests on three to fourteen oxide cells each, other k-points, a higher cutoff or HSE06 moved the value at 300 K by under 2%. Twice the atoms moved Al₂O₃'s by 2%, and SiO₂'s by −1 ± 8%. VASP's force constants, with our own sum, agreed within 3% in two cells.", "cautions": ["Some of these results are doubtful; see the notes after them."], "at_300_k_w_per_m_k": 0.66, "its_standard_error_over_the_cells": 0.01, "by_cell_at_300_k_w_per_m_k": {"1": 0.66, "2": 0.646, "3": 0.654, "4": 0.625, "5": 0.718, "6": 0.657}, "thermal_diffusivity_at_300_k_mm2_per_s": 0.317, "by_temperature_w_per_m_k": {"100 K": 0.348, "150 K": 0.469, "200 K": 0.553, "250 K": 0.614, "300 K": 0.66, "400 K": 0.72, "500 K": 0.756, "600 K": 0.779}, "notes_on_the_results": {"cautions": ["In cell 6, some interpolated modes away from Γ are imaginary, and are left out."]}}, "minimum_thermal_conductivity": {"method": "Cahill and Pohl's formula, for comparison, with the speeds of sound from Voigt's averages of VASP's r²SCAN+rVV10 elastic constants. For those a learned potential proposed how the ions follow a strain.", "known_error": "For about 75 oxides and nitrides, the value at 300 K was a median 1.0 times the measured one, and 0.7 to 1.6 for eight in ten. Such cells' Young's moduli average about a fifth under the measured ones, so the speeds are probably a tenth low.", "longitudinal_and_transverse_speeds_km_per_s": [4.14, 2.38], "at_300_k_w_per_m_k": 0.78, "at_high_temperature_w_per_m_k": 0.83}, "thermodynamics": {"method": "Our harmonic sums over the same r²SCAN+rVV10 modes of our DFT code, at constant volume.", "known_error": "They weren't checked against measurements. They leave out anharmonicity, expansion, the glass transition and the configurational entropy.", "heat_capacity_j_per_g_k": {"100 K": 0.153, "150 K": 0.227, "200 K": 0.284, "250 K": 0.327, "300 K": 0.361, "400 K": 0.405, "500 K": 0.433, "600 K": 0.45}, "vibrational_entropy_at_300_k_j_per_k_and_mole_of_atoms": 19.6, "zero_point_energy_mev_per_atom": 74.7}, "vibrations": {"method": "Our sums over the same harmonic r²SCAN+rVV10 modes and Allen–Feldman diffusivities of our DFT code, with the cells pooled. A participation ratio is 1 where all atoms share a mode's energy equally.", "known_error": "They weren't checked against measurements. In four cells of various glasses, VASP's wavenumbers agreed within about 5 cm⁻¹ (root mean square). So small a cell describes the lowest band poorly, and overstates a localised mode's participation ratio.", "columns": ["per cent of the modes", "their mean diffusivity in mm²/s", "per cent of the conductivity at 300 K", "their mean participation ratio at Γ", "per cent of the infrared intensity at Γ, by the Born charges of every cell"], "by_wavenumber_per_cm": {"0 to 100": [10.1, 0.533, 23.2, 0.26, 0.8], "100 to 200": [16.8, 0.355, 24.8, 0.38, 4.3], "200 to 300": [16.7, 0.326, 21.1, 0.42, 11.6], "300 to 400": [14.2, 0.275, 13.5, 0.37, 11.6], "400 to 500": [11.6, 0.175, 6.1, 0.25, 10.7], "500 to 600": [7.0, 0.178, 3.1, 0.17, 14.6], "600 to 700": [8.3, 0.21, 3.6, 0.19, 26.1], "700 to 800": [4.1, 0.232, 1.6, 0.18, 8.5], "800 to 900": [4.2, 0.34, 1.8, 0.23, 5.8], "900 to 1000": [4.4, 0.203, 0.9, 0.15, 2.8], "1000 to 1100": [2.2, 0.127, 0.2, 0.08, 2.6], "1100 to 1200": [0.2, 0.046, 0.0, 0.02, 0.3], "1200 to 1300": [0.1, 0.014, 0.0, 0.02, 0.1]}}, "dielectric_response": {"method": "Perturbation theory in r²SCAN+rVV10 by our DFT code, on a shifted 2×2×2 mesh, with the ions' part from the harmonic modes at Γ. One soft mode can dominate that part in a cell, so these are medians over every cell.", "known_error": "These weren't themselves checked against measurements. In 356 oxide cells both constants were a median 2% above those of a method in VASP, whose static constant erred by about 25% against measured oxides. That one was 1.6 to 1.8 times too high for five of nine films with much La or Zr, and only 0.4 to 0.6 of the four highest measured constants, those of Nb₂O₅, SrTa₂O₆, LaLuO₃ and a bismuth borate.", "electronic_dielectric_constant": 4.12, "static_dielectric_constant": 18.7, "mean_born_charges_e": {"Nb": 6.17, "O": -2.44, "Si": 4.0, "Ta": 6.2}}, "run_times": ["r²SCAN+rVV10 relaxation, perturbation theory with a field and Allen–Feldman sums in our DFT code, 6 runs (100 atoms): 540 to 623 s each on 16 vCPUs (AMD EPYC)."]}